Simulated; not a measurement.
{"title": "On ScF₃(100) at its fivefold site, one Sc atom takes 2 acnac in exchange for the surface's halide", "sort": "ligand exchange", "process": "A model of a step in thermal atomic layer etching. Materials and reagents are varied systematically, so this pair needn't be a known or workable etch.", "surface": "ScF₃(100) at its fivefold site. The reacting atom is one of the top Sc atoms, chosen for its low coordination. It starts with 5 F as neighbours, of which no F is terminal.", "notation": "Each energy is that of its equation's right side less the left, so it's negative where energy is released. What isn't in square brackets is a gas. acnac is 4-iminopent-2-en-2-olate.", "series": [{"series": "On fluorides and fluorinated surfaces, a metal atom takes 2 acnac in exchange for the surface's halide", "what_changes": "the surface", "here": "ScF₃(100) at its fivefold site"}, {"series": "On ScF₃(100) at its fivefold site, one Sc atom takes 2 of an anionic ligand in exchange for the surface's halide", "what_changes": "the ligand", "here": "acnac"}, {"series": "On ScF₃(100) at its fivefold site, one Sc atom takes one acnac after another", "what_changes": "their number", "here": 2}], "method": {"slab": "The slab was cut from the crystal, at r²SCAN+rVV10's lattice, as a stoichiometric and nonpolar one whose ending the learned potential PET-MAD chose. Both its sides were relaxed in r²SCAN+rVV10 before its lowest atoms were held. For this record DFT relaxed all but the 35 held atoms of the slab's 120 (Sc₃₀F₉₀), in a periodic cell of 12.72 by 12.72 Å at 90° (1.62 nm²) that is 32.5 Å high.", "dft": "Plane-wave PAW DFT in our DFT code, with a cutoff of 570 eV (around which the plane waves fade out), the Γ point alone, Gaussian smearing of 0.02 eV and a dipole correction. Each gas is one molecule in a box, at the same cutoff. Structures were converged on r²SCAN+rVV10's own forces, to 0.03 eV/Å unless a doubt says otherwise, by our optimiser, in which a learned potential only chooses the next point. Each energy is then a single point with a search for lower electronic states, magnetic ones included. The values in HSE06-D3(BJ), rev-vdW-DF2, RPBE and ωB97M-V are such single points on r²SCAN+rVV10's structures, and not those methods' own minima or saddles. RPBE has no dispersion term, so can put a state that dispersion binds, as it does a large adsorbed molecule, far too high.", "search": "Each changed surface was searched with the potential PET-MAD-S 1.6, learned from r²SCAN without spin, with D3(BJ) added, in 144 to 528 relaxations from random starts, short hot dynamics, ligands placed anew and hops of anions. Only forms in which every ligand is whole and bonded to the reacting atom, and no other metal atom has moved by over 1.6 Å, were counted. Those counts include a deeper search, from new starts and with more moves of anions, for the surface with 2 acnac on its Sc atom and 2 F fewer and the surface without its Sc atom and 3 F. The vacancy was also searched without the limit on moves. More starts were then made from these states' forms and their relatives' (with other ligands, or more or fewer, on this slab or a like one), and most were first relaxed and ranked with a second learned potential. Such a start led DFT to the given form of [the surface with 2 acnac on its Sc atom and 2 F fewer], [the surface without its Sc atom and 3 F] and [the surface without its Sc atom and 3 F, with its other metal atoms free to change sites]. This record's counts and times leave out that ranking, and the starts that weren't kept. Molecules' shapes and spins were searched with the learned potential OrbMol-v2. DFT relaxed the lowest one or few of each, and its own lowest is given. A lower form may exist.", "crystal": "The bulk crystal is ScF₃ in the space group Pm-3m, relaxed in r²SCAN+rVV10, with a 5×5×5 mesh of k-points."}, "known_errors": ["This sort missed our check against the temperatures at which chlorosilanes and TiCl₄ begin to etch fluoride powders, which tests only an order. Over 17 cases, the energy of an atom's whole removal from one flat face in r²SCAN+rVV10 put 28 of 38 like pairs (74%) in the measured order, where the mark was 75% and chance gives 50%. Those cases rest on seven slabs, and no other ligand or sort of surface was tested.", "A search with twice the effort and another seed led DFT to a form of one of the changed surfaces over 0.1 eV lower in 11 of 46 repeated cases (by up to 1.33 eV). Those repeats were made without any deeper search. On halides, slabs with 1.5 to 2.1 times the atoms changed 12 cases' energies by 0.076 eV on average (2.1% of their mean size), and by at most 0.22. VASP, on the same structures and where it found the same total moments, changed 26 cases' energies by 0.035 eV on average (1.3% of their mean size), and by at most 0.18. A finer k-mesh changed 24 cases' energies by 0.007 eV on average (0.2% of their mean size), and by at most 0.08.", "With two or more ligands on the atom, one search alone can miss a far lower form. ", "Molecules and crystals passed our check of the changes between like cases, against measured or tabulated enthalpies, which include the vibrations that these energies lack. r²SCAN+rVV10's mean errors, with their shares of the enthalpies' mean size, were 0.17 eV (5%) for 19 sublimations of halides, 0.10 eV (9%) for 13 gaseous dimers and adducts, 0.31 eV (33%) for 9 gas reactions that each exchange two to four F for Cl (half of it from InF₃ alone) and 0.33 eV (35%) for 4 reactions that form gaseous acetylacetonates. In the first two groups its values mostly lie above the enthalpies. On r²SCAN+rVV10's structures the four shares were 4, 8, 50 and 52% in HSE06-D3(BJ); 11, 10, 39 and 46% in rev-vdW-DF2; 43, 42, 41 and 53% in RPBE; 4, 5, 35 and 24% in ωB97M-V.", "Energies are electronic ones, extrapolated to no smearing, with no zero-point, thermal or entropy terms and no spin–orbit coupling. They hold for this slab and coverage, and the slab's size wasn't varied for this case.", "These are differences between minima. No barrier was calculated, nor any decomposition of the ligands, and each gas is the one written molecule, though some would condense or form larger ones."], "doubts": ["Some of these results are doubtful; see the notes after them."], "values": [{"quantity": "energy to take up the last ligand from its acid", "definition": "[the surface with 1 acnac on its Sc atom and 1 F fewer] + Hacnac → [the surface with 2 acnac on its Sc atom and 2 F fewer] + HF", "eV": {"r²SCAN+rVV10": 0.53, "HSE06-D3(BJ)": 0.65, "rev-vdW-DF2": 0.78, "RPBE": 2.1, "ωB97M-V": 0.45}, "agreement": "The 4 methods with dispersion agree on the sign, and span 0.33 eV, or 62% of r²SCAN+rVV10's value. RPBE, without dispersion, has the same sign as r²SCAN+rVV10."}, {"quantity": "energy for the atom to leave with its ligands", "definition": "[the surface with 2 acnac on its Sc atom and 2 F fewer] → [the surface without its Sc atom and 3 F] + ScF(acnac)₂", "eV": {"r²SCAN+rVV10": 4.34, "HSE06-D3(BJ)": 4.59, "rev-vdW-DF2": 3.82, "RPBE": 1.91, "ωB97M-V": 4.48}, "agreement": "The 4 methods with dispersion agree on the sign, and span 0.77 eV, or 18% of r²SCAN+rVV10's value. RPBE, without dispersion, has the same sign as r²SCAN+rVV10."}, {"quantity": "energy for the atom to leave as its plain halide", "definition": "[the starting surface] → [the surface without its Sc atom and 3 F] + ScF₃", "eV": {"r²SCAN+rVV10": 5.04, "HSE06-D3(BJ)": 5.53, "rev-vdW-DF2": 4.78, "RPBE": 4.57, "ωB97M-V": 5.09}, "agreement": "The 4 methods with dispersion agree on the sign, and span 0.75 eV, or 15% of r²SCAN+rVV10's value. RPBE, without dispersion, has the same sign as r²SCAN+rVV10."}, {"quantity": "energy of the whole removal from this site", "definition": "[the starting surface] + 2 Hacnac → [the surface without its Sc atom and 3 F] + ScF(acnac)₂ + 2 HF", "eV": {"r²SCAN+rVV10": 4.38, "HSE06-D3(BJ)": 4.81, "rev-vdW-DF2": 4.3, "RPBE": 4.46, "ωB97M-V": 4.33}, "agreement": "The 4 methods with dispersion agree on the sign, and span 0.51 eV, or 12% of r²SCAN+rVV10's value. RPBE, without dispersion, has the same sign as r²SCAN+rVV10."}, {"quantity": "energy of the vacancy's healing", "definition": "[the surface without its Sc atom and 3 F] → [the surface without its Sc atom and 3 F, with its other metal atoms free to change sites]", "eV": {"r²SCAN+rVV10": -0.47, "HSE06-D3(BJ)": -0.46, "rev-vdW-DF2": -0.44, "ωB97M-V": -0.5}}, {"quantity": "energy of the whole removal from the bulk crystal", "definition": "[one Sc atom's share of the bulk crystal] + 2 Hacnac → ScF(acnac)₂ + 2 HF", "eV": {"r²SCAN+rVV10": 3.11, "HSE06-D3(BJ)": 2.98, "rev-vdW-DF2": 2.79, "RPBE": 2.37, "ωB97M-V": 3.03}, "agreement": "The 4 methods with dispersion agree on the sign, and span 0.32 eV, or 10% of r²SCAN+rVV10's value. RPBE, without dispersion, has the same sign as r²SCAN+rVV10."}], "notes": ["In the search for the surface with 2 acnac on its Sc atom and 2 F fewer, the learned potential met a form 0.80 eV below the given one, in which a ligand was no longer bonded to the reacting atom, and which DFT didn't calculate. That form was passed over, so the state may be metastable.", "The energies of leaving and removal are to the vacancy at the atom's own site. Adding the energy of healing gives them once its neighbours have moved. The healed form includes a wider rearrangement of the slab."], "states": {"about": "All of these are r²SCAN+rVV10's, unless a key names another method. An atom's number is its place in the cell, and a bonded neighbour is any atom within about 1.3 times the sum of the covalent radii. A slab's gap and edges are those of the whole thin slab at its k-points, surface states and underside included, so they aren't the material's own. Where a molecule has no bound empty level, its LUMO is a state of its box. The dipole is the whole cell's, and is positive where its positive end is on top. Numbers differ from state to state. Positions are those of the reacting atom, its ligands and their bonded neighbours, or of the atoms around a vacancy, with the vacuum along +z.", "each": [{"state": "the starting surface", "formula": "Sc₃₀F₉₀", "bonded_neighbours_Å": {"Sc23": "F70 1.92, F97 1.98, F98 1.99, F99 1.99, F92 1.99"}, "bonds_that_tie_it_to_the_surface_Å": {"Sc23": [1.92, 1.98, 1.99, 1.99, 1.99]}, "bader_charges_e": {"Sc23": 2.27}, "gap_eV": {"r²SCAN+rVV10": 5.96, "HSE06-D3(BJ)": 7.66}, "band_edges_from_the_vacuum_eV": {"r²SCAN+rVV10": {"highest_filled": -10.08, "lowest_empty": -4.12}, "HSE06-D3(BJ)": {"highest_filled": -11.18, "lowest_empty": -3.52}}, "dipole_e_Å": 0.01, "positions_Å": "Sc23 8.91 1.27 15.91; F70 8.82 1.41 13.99; F92 10.78 0.63 16.08; F97 9.55 3.12 16.28; F98 7.06 1.87 16.30; F99 8.31 -0.61 16.11"}, {"state": "the surface with 1 acnac on its Sc atom and 1 F fewer", "formula": "Sc₃₀C₅H₈NOF₈₉", "other_starts_relaxed_by_dft_lie_higher_by_eV": [0.11, 0.16, 0.16], "bonded_neighbours_Å": {"Sc23": "F70 1.98, F98 2.01, F92 2.01, F99 2.04, F97 2.08, O120 2.20"}, "bonds_that_tie_it_to_the_surface_Å": {"Sc23": [1.98, 2.01, 2.01, 2.04, 2.08]}, "ligands'_bonds_to_metal_atoms_Å": ["acnac: O120–Sc23 2.20, O120–Sc24 2.27, N126–Sc24 2.18"], "rise_from_its_starting_place_Å": -0.05, "bader_charges_e": {"Sc23": 2.26, "O120": -1.27, "N126": -1.3, "sum over the ligands": -0.59}, "gap_eV": {"r²SCAN+rVV10": 3.49, "HSE06-D3(BJ)": 4.39}, "dipole_e_Å": 1.21}, {"state": "the surface with 2 acnac on its Sc atom and 2 F fewer", "formula": "Sc₃₀C₁₀H₁₆N₂O₂F₈₈", "other_starts_relaxed_by_dft_lie_higher_by_eV": [0.2, 0.24, 0.31, 0.65], "bonded_neighbours_Å": {"Sc23": "F97 1.99, F70 2.01, F92 2.03, F98 2.08, N140 2.16, O119 2.32"}, "bonds_that_tie_it_to_the_surface_Å": {"Sc23": [1.99, 2.01, 2.03, 2.08]}, "ligands'_bonds_to_metal_atoms_Å": ["acnac: O119–Sc23 2.32, O119–Sc26 2.34, C120–Sc26 2.64, N125–Sc25 2.23", "acnac: O134–Sc24 1.99, N140–Sc23 2.16"], "rise_from_its_starting_place_Å": 0.14, "bader_charges_e": {"Sc23": 2.25, "O119": -1.28, "N125": -1.29, "O134": -1.27, "N140": -1.36, "sum over the ligands": -1.24}, "gap_eV": {"r²SCAN+rVV10": 2.85, "HSE06-D3(BJ)": 3.7}, "band_edges_from_the_vacuum_eV": {"r²SCAN+rVV10": {"highest_filled": -5.94, "lowest_empty": -3.09}, "HSE06-D3(BJ)": {"highest_filled": -6.39, "lowest_empty": -2.69}}, "dipole_e_Å": 1.66, "positions_Å": "Sc23 8.79 1.29 16.05; Sc24 7.62 -2.57 16.22; Sc25 6.45 6.30 15.96; Sc26 4.66 2.70 15.96; F70 8.63 1.50 14.05; F92 10.72 0.67 15.84; F97 9.46 3.16 16.24; F98 8.05 -0.63 15.72; O119 6.75 2.08 16.80; C120 6.18 1.97 17.99; C121 6.00 0.60 18.58; C122 5.60 3.03 18.65; C123 5.74 4.46 18.43; C124 4.68 5.32 19.04; N125 6.70 5.02 17.76; H126 6.16 -0.17 17.84; H127 4.99 0.51 19.00; H128 6.70 0.45 19.40; H129 4.95 2.76 19.48; H130 4.67 5.17 20.12; H131 3.69 5.03 18.67; H132 4.85 6.37 18.83; H133 7.40 4.33 17.48; O134 7.95 -2.14 18.14; C135 8.58 -2.18 19.29; C136 8.48 -3.48 20.01; C137 9.27 -1.11 19.82; C138 9.47 0.16 19.18; C139 10.29 1.19 19.88; N140 8.93 0.43 18.03; H141 8.88 -4.28 19.38; H142 7.43 -3.72 20.19; H143 9.01 -3.47 20.96; H144 9.75 -1.26 20.78; H145 11.31 0.83 20.01; H146 9.87 1.39 20.87; H147 10.32 2.12 19.31; H148 8.39 -0.39 17.77"}, {"state": "Hacnac", "formula": "C₅H₉NO", "bonded_neighbours_Å": {"H1": "N8 1.02"}, "bader_charges_e": {"H1": 0.51, "O2": -1.21, "N8": -1.28}}, {"state": "HF", "formula": "HF", "bonded_neighbours_Å": {"H1": "F2 0.92"}, "bader_charges_e": {"H1": 0.72, "F2": -0.72}}, {"state": "the surface without its Sc atom and 3 F", "formula": "Sc₂₉F₈₇", "other_starts_relaxed_by_dft_lie_higher_by_eV": [0.4, 0.5, 0.62, 0.79], "bonded_neighbours_Å": {"Sc13": "F39 1.91, F69 2.00, F68 2.00, F70 2.00, F61 2.01", "Sc25": "F100 1.99, F109 2.03, F77 2.04, F90 2.04, F99 2.08, F101 2.21", "Sc23": "F97 2.00, F108 2.01, F95 2.02, F71 2.03, F92 2.11, F96 2.16", "Sc24": "F74 1.98, F98 2.00, F94 2.00, F108 2.13, F97 2.13, F99 2.14", "Sc28": "F86 2.00, F105 2.01, F106 2.03, F89 2.04, F109 2.11, F100 2.14", "F95": "Sc23 2.02, Sc22 2.11", "F90": "Sc25 2.04, Sc29 2.09"}, "gap_eV": {"r²SCAN+rVV10": 5.6, "HSE06-D3(BJ)": 7.32}, "dipole_e_Å": 0.18, "positions_Å": "Sc13 8.92 1.25 11.89; Sc23 7.74 -3.77 15.88; Sc24 6.18 -6.68 15.83; Sc25 3.96 2.60 15.89; Sc28 1.01 4.07 15.81; F90 2.55 1.25 15.30; F95 9.05 -5.18 15.27"}, {"state": "ScF(acnac)₂", "formula": "ScC₁₀H₁₆N₂O₂F", "other_starts_relaxed_by_dft_lie_higher_by_eV": [0.08], "bonded_neighbours_Å": {"Sc1": "F2 1.86, O3 2.05, O18 2.05, N9 2.18, N24 2.19"}, "bader_charges_e": {"Sc1": 2.12, "F2": -0.74, "O3": -1.27, "N9": -1.31, "O18": -1.27, "N24": -1.31}, "homo_lumo_gap_eV": {"r²SCAN+rVV10": 3.44, "HSE06-D3(BJ)": 4.23}, "positions_Å": "Sc1 9.54 8.29 10.15; F2 8.41 6.98 9.49; O3 9.15 8.38 12.17; C4 8.48 9.15 12.94; C5 8.34 8.69 14.36; C6 7.92 10.35 12.54; C7 8.01 10.89 11.23; C8 7.40 12.24 11.01; N9 8.61 10.27 10.24; H10 7.84 7.71 14.36; H11 9.33 8.54 14.79; H12 7.77 9.38 14.97; H13 7.38 10.94 13.27; H14 7.93 13.00 11.60; H15 7.42 12.53 9.96; H16 6.36 12.25 11.36; H17 8.60 10.82 9.39; O18 10.60 8.98 8.54; C19 11.77 8.80 8.06; C20 12.03 9.39 6.71; C21 12.78 8.11 8.73; C22 12.64 7.53 10.01; C23 13.86 6.88 10.59; N24 11.52 7.54 10.69; H25 13.04 9.22 6.36; H26 11.83 10.46 6.74; H27 11.32 8.96 5.99; H28 13.74 8.03 8.25; H29 14.68 7.60 10.65; H30 13.68 6.47 11.58; H31 14.20 6.07 9.94; H32 11.62 7.10 11.60"}, {"state": "ScF₃", "formula": "ScF₃", "bonded_neighbours_Å": {"Sc1": "F3 1.84, F4 1.84, F2 1.84"}, "bader_charges_e": {"Sc1": 2.16, "F4": -0.72}}, {"state": "the surface without its Sc atom and 3 F, with its other metal atoms free to change sites", "formula": "Sc₂₉F₈₇", "other_starts_relaxed_by_dft_lie_higher_by_eV": [0.77, 0.79, 0.99, 1.0, 1.0, 1.1, 1.26], "bonded_neighbours_Å": {"Sc29": "F69 1.92, F96 1.96, F97 2.02, F91 2.02, F95 2.12", "F95": "Sc22 2.11, Sc29 2.12", "F69": "Sc29 1.92, Sc13 2.10", "F97": "Sc29 2.02, Sc23 2.17", "F96": "Sc29 1.96, Sc25 2.12", "F91": "Sc29 2.02, Sc26 2.12", "Sc26": "F81 1.95, F103 2.03, F104 2.04, F98 2.08, F109 2.09, F91 2.12", "Sc21": "F63 1.96, F105 2.04, F93 2.07, F107 2.10, F108 2.10, F92 2.10"}, "gap_eV": {"r²SCAN+rVV10": 5.53, "HSE06-D3(BJ)": 7.13}, "dipole_e_Å": 1.14}]}, "notes_on_the_results": {"doubts": ["In the surface without its Sc atom and 3 F, 3 atoms that lay over 6 Å from the site have moved by over 0.9 Å, so its energy includes a wider rearrangement, and may depend on the cell.", "Against the bulk crystal the vacancy costs 1.28 eV in r²SCAN+rVV10 but 1.83 in HSE06-D3(BJ), so its form may be peculiar to the former."]}, "run_times": ["r²SCAN+rVV10 relaxation in our DFT code, with the learned potential PET-MAD choosing the steps, 24 runs (116 to 148 atoms): 44 to 407 s each on 16 vCPUs (AMD EPYC, AMD EPYC 9755, Intel Xeon).", "r²SCAN+rVV10 single point in our DFT code, with a search for lower electronic states, 24 runs (116 to 148 atoms): 87 to 1,247 s each on 16 vCPUs (AMD EPYC, AMD EPYC 9755, Intel Xeon).", "search for low forms with the learned potential PET-MAD and D3(BJ), 5 runs (116 to 148 atoms): 1,313 to 4,290 s each on 16 vCPUs (AMD EPYC, Intel Xeon).", "search for low forms with the learned potential PET-MAD and D3(BJ), 3 runs (116 to 120 atoms): 1,536 to 3,007 s each on 32 vCPUs (AMD EPYC).", "rev-vdW-DF2 single point in our DFT code, with a search for lower electronic states, 5 runs (116 to 148 atoms): 55 to 151 s each on 16 vCPUs (AMD EPYC, AMD EPYC 9755).", "RPBE single point in our DFT code, with a search for lower electronic states, 5 runs (116 to 148 atoms): 38 to 125 s each on 16 vCPUs (AMD EPYC, AMD EPYC 9755).", "HSE06-D3(BJ) single point in our DFT code, with a search for lower electronic states, 5 runs (116 to 148 atoms): 18 to 26 s each on one H100.", "ωB97M-V single point in our DFT code, with a search for lower electronic states (120 atoms): 54 s on one H200.", "ωB97M-V single point in our DFT code, with a search for lower electronic states, 4 runs (116 to 148 atoms): 52 to 63 s each on one H100.", "search for a molecule's low forms with the learned potential OrbMol-v2, 4 runs (2 to 32 atoms): 13 to 347 s each on 8 vCPUs (AMD EPYC, Intel Xeon).", "r²SCAN+rVV10 relaxation of a molecule in our DFT code, with the learned potential OrbMol-v2 choosing the steps, 5 runs (2 to 32 atoms): 12 to 176 s each on 16 vCPUs (AMD EPYC, Intel Xeon).", "r²SCAN+rVV10 single point of a molecule in our DFT code, with a search for lower electronic states, 3 runs (2 to 16 atoms): 32 to 53 s each on 8 vCPUs (AMD EPYC).", "rev-vdW-DF2 single point of a molecule in our DFT code, with a search for lower electronic states, 3 runs (2 to 16 atoms): 18 to 33 s each on 8 vCPUs (AMD EPYC).", "RPBE single point of a molecule in our DFT code, with a search for lower electronic states, 3 runs (2 to 16 atoms): 9 to 18 s each on 8 vCPUs (AMD EPYC).", "HSE06-D3(BJ) single point of a molecule in our DFT code, with a search for lower electronic states (16 atoms): 19 s on one H200.", "ωB97M-V single point of a molecule in our DFT code, with a search for lower electronic states (16 atoms): 20 s on one H200.", "HSE06-D3(BJ) single point of a molecule in our DFT code, with a search for lower electronic states, 2 runs (2 to 4 atoms): 19 to 24 s each on 8 vCPUs (AMD EPYC).", "ωB97M-V single point of a molecule in our DFT code, with a search for lower electronic states, 2 runs (2 to 4 atoms): 60 to 66 s each on 8 vCPUs (AMD EPYC).", "r²SCAN+rVV10 single point of a molecule in our DFT code, with a search for lower electronic states, 2 runs (32 atoms): 247 to 257 s each on 16 vCPUs (AMD EPYC 9755, Intel Xeon).", "rev-vdW-DF2 single point of a molecule in our DFT code, with a search for lower electronic states (32 atoms): 73 s on 16 vCPUs (AMD EPYC 9755).", "RPBE single point of a molecule in our DFT code, with a search for lower electronic states (32 atoms): 43 s on 16 vCPUs (AMD EPYC 9755).", "HSE06-D3(BJ) single point of a molecule in our DFT code, with a search for lower electronic states (32 atoms): 17 s on one H100.", "ωB97M-V single point of a molecule in our DFT code, with a search for lower electronic states (32 atoms): 45 s on one H100.", "r²SCAN+rVV10 single point of the bulk crystal in our DFT code, with a search for lower electronic states (4 atoms): 5 s on 16 vCPUs (AMD EPYC).", "rev-vdW-DF2 single point of the bulk crystal in our DFT code, with a search for lower electronic states (4 atoms): 4 s on 16 vCPUs (AMD EPYC).", "RPBE single point of the bulk crystal in our DFT code, with a search for lower electronic states (4 atoms): 5 s on 16 vCPUs (AMD EPYC).", "HSE06-D3(BJ) single point of the bulk crystal in our DFT code, with a search for lower electronic states (4 atoms): 13 s on one H200.", "ωB97M-V single point of the bulk crystal in our DFT code, with a search for lower electronic states (4 atoms): 16 s on one H200."]}